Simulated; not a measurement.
{"material": "amorphous SiZnO₃ on InGaAs₂", "family": "amorphous insulators on silicon, germanium and other cubic channels", "design": {"channel": "InGaAs2", "host": "Si", "guest": "Zn", "share": 0.5, "nitrogen": 0}, "what": "one periodic stack of amorphous SiZnO₃ and InGaAs₂(001), with two interfaces", "formula": "Ga24In24Zn34As40O114Si34", "method": "A stack is periodic, with two abrupt interfaces on InGaAs₂(001), and has no native oxide, interlayer, hydrogen or fixed charge. Both of the channel's faces end in Ga and In. The insulator has just enough extra anions to take the electrons of the faces' cut bonds. The channel is an unstrained, ordered cell of eight atoms, and not a random alloy. The insulator was melted and quenched between the faces by the learned potential PET-MAD, with every mass set to 25 u, under restraints that keep the channel whole, its back bonds free of anions, the anions apart and the film unpolarised. Then r²SCAN relaxed it for up to about eight steps at one k-point, with the channel's inner planes held, and lined up the two sides by the potentials at their atoms. The insulator's edges are medians over 6 cells of the glass alone, which PET-MAD quenched and r²SCAN relaxed. They are from PBE0 with 1/ε∞ of exact exchange, in one snapshot of PET-MAD's zero-point and 300 K vibrations. The channel's edges are HSE06's at r²SCAN's lattice, with the valence edge raised as spin–orbit coupling raises r²SCAN's. The code is our DFT code, but for the channel's lattice and spin–orbit shift and the glass's ε∞, which are VASP's.", "check_against_measurements": {"summary": "This method failed its check, against internal photoemission from one group on 12 channels and photoemission from seven groups on silicon. Between channels, a change in the insulator's conduction edge over the channel's valence edge was 0.68 eV off (root mean square), where 0.5 was allowed and predicting no change gives 0.70. A change of insulator was 0.69 eV off for electrons, against 0.64, and 0.87 for holes, against 0.92. Without silica, both were about twice as far off as predicting no change. Against internal photoemission, the conduction edges of insulators other than silica lay 0.5 eV too low on silicon, on average, and 0.5 eV too high on germanium. Barriers for holes were 0.7 eV too high on average, and Al₂O₃'s and HfO₂'s on silicon 0.9 to 2.3 eV too high. Nine of the alloy channels weren't compared, SiGe among them. The channel's gap, which the barrier for electrons subtracts, is unchecked, as are the density, the permittivity and the bonds.", "properties": {}}, "caveats": ["The potential feels no long-range field, and it sets where the ions near the interface end up, and so the interface's dipole. Melting eight pairs again in r²SCAN moved their mean barriers by up to 0.7 eV, and the standard errors leave that out.", "A stack has a gap if r²SCAN gives it over 0.3 eV at its one k-point. The others are averaged in, and the mean is unsound if they are the majority.", "By our own rule, a cell is partly crystallised if its cations' strongest Bragg peak is over half a perfect crystal's. Glassy ones have 0.15 to 0.4 of it, and some lie between.", "The hybrid's gaps of these glasses can miss those of real films by about 2 eV either way. Silica's is 9.9 eV against a measured 8.9 (Afanas'ev and Stesmans, 2000)."], "this_stack": {"electron_barrier_ev": 2.112, "hole_barrier_ev": 3.772, "r2scan_gap_at_one_k_point_ev": 1.248}, "mean_of_all_stacks": {"electron_barrier_ev": 2.108, "hole_barrier_ev": 3.777, "percent_with_a_gap": 100.0}, "partly_crystallised": false, "strongest_bragg_peak_of_the_cations": 0.129, "mean_atom_of_the_channel_faces": {"bonds_to_insulator_anions": 2.125, "bonds_to_insulator_cations": 0.188, "bonds_along_the_face": 0.0, "share_with_under_four_bonds": 0.0}, "largest_force_left_ev_angstrom": 0.11, "quench_ps": 15.0, "structure_from_learned_potential": {"lattice_angstrom": [[11.782, 0.0, 0.0], [0.0, 11.782, 0.0], [0.0, 0.0, 34.551]], "sites_fractional": [["Ga", 0.9705, 0.0192, 0.4238], ["In", 0.2275, 0.2417, 0.442], ["Ga", 0.0495, 0.5446, 0.4246], ["In", 0.2873, 0.8121, 0.4317], ["Ga", 0.5174, 0.0009, 0.4217], ["In", 0.7289, 0.2529, 0.4141], ["Ga", 0.4983, 0.5188, 0.4159], ["In", 0.7258, 0.7078, 0.4233], ["As", 0.1154, 0.3684, 0.3884], ["As", 0.382, 0.1327, 0.3893], ["As", 0.1037, 0.8784, 0.3874], ["As", 0.3834, 0.6588, 0.3817], ["As", 0.6044, 0.3847, 0.3762], ["As", 0.8794, 0.1372, 0.3765], ["As", 0.6243, 0.865, 0.382], ["As", 0.8984, 0.6304, 0.3831], ["Ga", 0.0072, 0.2573, 0.3396], ["In", 0.2477, 0.0022, 0.3445], ["Ga", 0.0063, 0.7567, 0.34], ["In", 0.2521, 0.5031, 0.3447], ["Ga", 0.4906, 0.2435, 0.3401], ["In", 0.7505, 0.9972, 0.3393], ["Ga", 0.5052, 0.7561, 0.3378], ["In", 0.7597, 0.5056, 0.34], ["As", 0.1151, 0.125, 0.2984], ["As", 0.385, 0.375, 0.2984], ["As", 0.1151, 0.625, 0.2984], ["As", 0.385, 0.875, 0.2984], ["As", 0.6151, 0.125, 0.2984], ["As", 0.885, 0.375, 0.2984], ["As", 0.6151, 0.625, 0.2984], ["As", 0.885, 0.875, 0.2984], ["Ga", 0.0, 0.0, 0.2557], ["In", 0.25, 0.25, 0.2557], ["Ga", 0.0, 0.5, 0.2557], ["In", 0.25, 0.75, 0.2557], ["Ga", 0.5, 0.0, 0.2557], ["In", 0.75, 0.25, 0.2557], ["Ga", 0.5, 0.5, 0.2557], ["In", 0.75, 0.75, 0.2557], ["As", 0.1151, 0.375, 0.2131], ["As", 0.385, 0.125, 0.2131], ["As", 0.1151, 0.875, 0.2131], ["As", 0.385, 0.625, 0.2131], ["As", 0.6151, 0.375, 0.2131], ["As", 0.885, 0.125, 0.2131], ["As", 0.6151, 0.875, 0.2131], ["As", 0.885, 0.625, 0.2131], ["Ga", 0.0, 0.25, 0.1705], ["In", 0.25, 0.0, 0.1705], ["Ga", 0.0, 0.75, 0.1705], ["In", 0.25, 0.5, 0.1705], ["Ga", 0.5, 0.25, 0.1705], ["In", 0.75, 0.0, 0.1705], ["Ga", 0.5, 0.75, 0.1705], ["In", 0.75, 0.5, 0.1705], ["As", 0.1151, 0.125, 0.1279], ["As", 0.385, 0.375, 0.1279], ["As", 0.1151, 0.625, 0.1279], ["As", 0.385, 0.875, 0.1279], ["As", 0.6151, 0.125, 0.1279], ["As", 0.885, 0.375, 0.1279], ["As", 0.6151, 0.625, 0.1279], ["As", 0.885, 0.875, 0.1279], ["Ga", 0.9979, 0.0011, 0.0848], ["In", 0.246, 0.257, 0.0829], ["Ga", 0.9971, 0.5087, 0.085], ["In", 0.2547, 0.7446, 0.0827], ["Ga", 0.4982, 0.0029, 0.0852], ["In", 0.7525, 0.2468, 0.0863], ["Ga", 0.4961, 0.5016, 0.0844], ["In", 0.7501, 0.7515, 0.0836], ["As", 0.1062, 0.3878, 0.041], ["As", 0.3939, 0.1377, 0.0414], ["As", 0.1245, 0.8876, 0.0438], ["As", 0.3747, 0.6066, 0.0377], ["As", 0.6288, 0.3844, 0.046], ["As", 0.8732, 0.1158, 0.0416], ["As", 0.6125, 0.8796, 0.0424], ["As", 0.8947, 0.6383, 0.0393], ["Ga", 0.9758, 0.2608, 0.0052], ["In", 0.2734, 0.9964, 0.0008], ["Ga", 0.0226, 0.7684, 0.9979], ["In", 0.2186, 0.4981, 0.9857], ["Ga", 0.535, 0.25, 0.0027], ["In", 0.7242, 0.0155, 0.9944], ["Ga", 0.4802, 0.7607, 0.005], ["In", 0.7757, 0.4898, 0.0015], ["O", 0.2532, 0.7734, 0.9134], ["Zn", 0.0406, 0.8168, 0.8589], ["Si", 0.6733, 0.0645, 0.8418], ["O", 0.8894, 0.6138, 0.5404], ["O", 0.0341, 0.5464, 0.7283], ["O", 0.8264, 0.6357, 0.853], ["O", 0.9886, 0.57, 0.4741], ["O", 0.786, 0.681, 0.4791], ["Zn", 0.0741, 0.9006, 0.69], ["Si", 0.038, 0.2681, 0.6498], ["Zn", 0.9204, 0.4277, 0.7052], ["O", 0.7092, 0.5235, 0.946], ["O", 0.9569, 0.4288, 0.8995], ["O", 0.4286, 0.1857, 0.9033], ["Zn", 0.131, 0.7972, 0.5214], ["O", 0.193, 0.0164, 0.7041], ["O", 0.3847, 0.876, 0.6815], ["O", 0.6352, 0.4553, 0.6143], ["O", 0.2016, 0.406, 0.4774], ["Zn", 0.0983, 0.4983, 0.5116], ["O", 0.7705, 0.4051, 0.6784], ["O", 0.8147, 0.5289, 0.6084], ["O", 0.3671, 0.5724, 0.4898], ["O", 0.5637, 0.9892, 0.8332], ["O", 0.237, 0.8558, 0.8213], ["O", 0.078, 0.1697, 0.9785], ["Si", 0.3609, 0.0674, 0.9066], ["O", 0.4434, 0.8345, 0.6112], ["Si", 0.0371, 0.3315, 0.8791], ["Si", 0.6331, 0.0941, 0.6335], ["O", 0.964, 0.7951, 0.6041], ["Zn", 0.8848, 0.9268, 0.6108], ["O", 0.2406, 0.5947, 0.6849], ["Si", 0.1712, 0.6708, 0.9247], ["O", 0.8112, 0.9571, 0.5615], ["O", 0.9468, 0.3719, 0.7571], ["Si", 0.9671, 0.8346, 0.7644], ["O", 0.519, 0.3454, 0.8208], ["Zn", 0.3161, 0.8833, 0.579], ["O", 0.1618, 0.443, 0.7798], ["O", 0.8378, 0.0946, 0.718], ["Zn", 0.7886, 0.8273, 0.8494], ["Zn", 0.9677, 0.561, 0.5836], ["O", 0.447, 0.1665, 0.782], ["Zn", 0.9404, 0.0756, 0.8413], ["O", 0.6815, 0.7889, 0.8024], ["O", 0.9186, 0.2065, 0.6604], ["O", 0.7944, 0.4312, 0.8202], ["O", 0.5896, 0.8992, 0.5422], ["Si", 0.8645, 0.8444, 0.9334], ["O", 0.2562, 0.0928, 0.941], ["O", 0.8382, 0.7073, 0.9355], ["Si", 0.2242, 0.4026, 0.8194], ["O", 0.6415, 0.7208, 0.7322], ["Zn", 0.924, 0.9399, 0.5176], ["Zn", 0.9243, 0.6058, 0.8983], ["Si", 0.1657, 0.1495, 0.7123], ["Si", 0.0937, 0.7636, 0.6116], ["O", 0.6965, 0.4578, 0.5374], ["O", 0.0799, 0.9874, 0.8461], ["O", 0.8727, 0.3507, 0.9781], ["O", 0.8939, 0.1504, 0.7901], ["O", 0.4513, 0.4302, 0.8911], ["O", 0.2432, 0.0624, 0.7948], ["O", 0.7576, 0.0498, 0.6477], ["O", 0.4093, 0.4301, 0.6351], ["Si", 0.2853, 0.5028, 0.4595], ["O", 0.4775, 0.6453, 0.6869], ["Zn", 0.673, 0.6891, 0.9332], ["O", 0.977, 0.7883, 0.4994], ["O", 0.2338, 0.5468, 0.9294], ["O", 0.841, 0.8074, 0.7459], ["O", 0.0972, 0.0801, 0.4468], ["O", 0.5651, 0.5402, 0.841], ["Zn", 0.8208, 0.3757, 0.9258], ["Si", 0.7324, 0.4982, 0.6466], ["O", 0.3628, 0.8537, 0.9882], ["Zn", 0.3078, 0.1578, 0.5449], ["Si", 0.3467, 0.4202, 0.5929], ["O", 0.1351, 0.3986, 0.8544], ["Zn", 0.3937, 0.8093, 0.9335], ["O", 0.3972, 0.8846, 0.7672], ["O", 0.1547, 0.8092, 0.6512], ["O", 0.2764, 0.6938, 0.7675], ["O", 0.3905, 0.7472, 0.5383], ["Si", 0.7398, 0.7325, 0.7646], ["Zn", 0.6648, 0.2894, 0.7008], ["O", 0.1941, 0.265, 0.5445], ["Zn", 0.6086, 0.9354, 0.9049], ["O", 0.3354, 0.4807, 0.8274], ["O", 0.1058, 0.2419, 0.9067], ["O", 0.6074, 0.2913, 0.7497], ["O", 0.623, 0.1487, 0.9738], ["O", 0.9697, 0.7938, 0.8081], ["Zn", 0.3197, 0.9498, 0.7276], ["Si", 0.2118, 0.987, 0.8339], ["O", 0.6679, 0.0865, 0.8883], ["O", 0.6136, 0.5798, 0.4456], ["Si", 0.3315, 0.7864, 0.795], ["O", 0.2114, 0.4058, 0.6039], ["O", 0.6812, 0.3324, 0.9013], ["Zn", 0.4427, 0.9253, 0.5107], ["O", 0.1705, 0.817, 0.5762], ["O", 0.3751, 0.4335, 0.4326], ["O", 0.0447, 0.1655, 0.7331], ["O", 0.6602, 0.1823, 0.815], ["O", 0.4455, 0.9652, 0.9184], ["Si", 0.0318, 0.4759, 0.7687], ["O", 0.4381, 0.9068, 0.4553], ["O", 0.1123, 0.6718, 0.9694], ["O", 0.6971, 0.6124, 0.6683], ["O", 0.2703, 0.2006, 0.7376], ["Zn", 0.5361, 0.7628, 0.5705], ["O", 0.022, 0.4017, 0.6608], ["O", 0.4127, 0.3098, 0.5753], ["Zn", 0.1343, 0.5183, 0.6522], ["Si", 0.1683, 0.2083, 0.9468], ["Si", 0.6029, 0.6951, 0.6887], ["O", 0.7472, 0.9175, 0.9443], ["Zn", 0.6721, 0.4032, 0.8528], ["Si", 0.7498, 0.0928, 0.472], ["O", 0.0927, 0.6236, 0.6121], ["O", 0.7928, 0.9988, 0.8342], ["O", 0.1495, 0.2167, 0.6714], ["O", 0.9568, 0.8739, 0.9665], ["O", 0.5277, 0.7257, 0.955], ["O", 0.2635, 0.1215, 0.4865], ["O", 0.9587, 0.2486, 0.8528], ["Si", 0.1607, 0.0256, 0.4859], ["Zn", 0.5311, 0.3209, 0.6142], ["O", 0.2448, 0.3166, 0.9594], ["O", 0.4388, 0.751, 0.8211], ["O", 0.3641, 0.01, 0.5495], ["Zn", 0.2942, 0.7447, 0.6745], ["O", 0.6031, 0.8137, 0.664], ["Si", 0.1226, 0.3327, 0.575], ["O", 0.6485, 0.0831, 0.4382], ["O", 0.0697, 0.6796, 0.8917], ["O", 0.0514, 0.2512, 0.6039], ["Zn", 0.3848, 0.5241, 0.6768], ["Si", 0.4593, 0.4531, 0.8453], ["O", 0.1895, 0.6369, 0.5251], ["Si", 0.5595, 0.2449, 0.7903], ["Si", 0.8462, 0.5596, 0.8153], ["Si", 0.6993, 0.5301, 0.5763], ["O", 0.2923, 0.0368, 0.8675], ["O", 0.0389, 0.4266, 0.5562], ["O", 0.2102, 0.8926, 0.4802], ["Zn", 0.5769, 0.443, 0.9317], ["O", 0.8558, 0.0002, 0.4647], ["O", 0.9809, 0.5415, 0.8059], ["O", 0.637, 0.0845, 0.5867], ["O", 0.6151, 0.2235, 0.6494], ["O", 0.0717, 0.0094, 0.5205], ["O", 0.358, 0.5345, 0.5661], ["Zn", 0.8802, 0.302, 0.8054], ["O", 0.65, 0.7863, 0.8846], ["O", 0.69, 0.0723, 0.513], ["Si", 0.9116, 0.6662, 0.4992], ["O", 0.9847, 0.971, 0.7584], ["O", 0.9555, 0.9826, 0.6602], ["O", 0.7938, 0.2212, 0.4672], ["O", 0.2719, 0.2762, 0.8113], ["Si", 0.3262, 0.626, 0.5319], ["O", 0.0615, 0.7925, 0.7322], ["Si", 0.6801, 0.998, 0.5521], ["Si", 0.4905, 0.885, 0.6518], ["Si", 0.3099, 0.1771, 0.7827], ["Zn", 0.57, 0.6989, 0.8482], ["Zn", 0.6795, 0.5552, 0.4959], ["Zn", 0.3694, 0.3309, 0.925], ["Zn", 0.5936, 0.197, 0.9198], ["Si", 0.8704, 0.0832, 0.673], ["O", 0.7875, 0.608, 0.7758], ["Zn", 0.1558, 0.6554, 0.7359], ["O", 0.6453, 0.6512, 0.5711], ["O", 0.9041, 0.871, 0.8892], ["O", 0.4902, 0.3446, 0.9639], ["O", 0.5306, 0.017, 0.6495], ["Si", 0.9384, 0.0964, 0.7517], ["O", 0.2, 0.5937, 0.4367], ["Zn", 0.5381, 0.8776, 0.7975]]}, "structure_after_r2scan": {"lattice_angstrom": [[11.782, 0.0, 0.0], [0.0, 11.782, 0.0], [0.0, 0.0, 34.551]], "sites_fractional": [["Ga", 0.9724, 0.0115, 0.4248], ["In", 0.2253, 0.2275, 0.4443], ["Ga", 0.0474, 0.5367, 0.4271], ["In", 0.2854, 0.8039, 0.4338], ["Ga", 0.5169, 0.9929, 0.4228], ["In", 0.7268, 0.2446, 0.4165], ["Ga", 0.4956, 0.5124, 0.4166], ["In", 0.7245, 0.7024, 0.4258], ["As", 0.1154, 0.3621, 0.39], ["As", 0.3824, 0.1293, 0.391], ["As", 0.1053, 0.873, 0.3888], ["As", 0.3804, 0.6536, 0.3828], ["As", 0.6059, 0.3796, 0.3778], ["As", 0.8803, 0.1341, 0.3782], ["As", 0.6245, 0.8595, 0.3829], ["As", 0.8989, 0.6288, 0.3851], ["Ga", 0.0057, 0.256, 0.34], ["In", 0.2475, 0.001, 0.345], ["Ga", 0.0047, 0.7545, 0.3403], ["In", 0.2486, 0.4986, 0.3451], ["Ga", 0.49, 0.242, 0.3406], ["In", 0.7494, 0.9956, 0.3401], ["Ga", 0.5027, 0.7531, 0.3385], ["In", 0.7591, 0.5043, 0.341], ["As", 0.1151, 0.125, 0.2984], ["As", 0.385, 0.375, 0.2984], ["As", 0.1151, 0.625, 0.2984], ["As", 0.385, 0.875, 0.2984], ["As", 0.6151, 0.125, 0.2984], ["As", 0.885, 0.375, 0.2984], ["As", 0.6151, 0.625, 0.2984], ["As", 0.885, 0.875, 0.2984], ["Ga", 0.0, 0.0, 0.2557], ["In", 0.25, 0.25, 0.2557], ["Ga", 0.0, 0.5, 0.2557], ["In", 0.25, 0.75, 0.2557], ["Ga", 0.5, 0.0, 0.2557], ["In", 0.75, 0.25, 0.2557], ["Ga", 0.5, 0.5, 0.2557], ["In", 0.75, 0.75, 0.2557], ["As", 0.1151, 0.375, 0.2131], ["As", 0.385, 0.125, 0.2131], ["As", 0.1151, 0.875, 0.2131], ["As", 0.385, 0.625, 0.2131], ["As", 0.6151, 0.375, 0.2131], ["As", 0.885, 0.125, 0.2131], ["As", 0.6151, 0.875, 0.2131], ["As", 0.885, 0.625, 0.2131], ["Ga", 0.0, 0.25, 0.1705], ["In", 0.25, 0.0, 0.1705], ["Ga", 0.0, 0.75, 0.1705], ["In", 0.25, 0.5, 0.1705], ["Ga", 0.5, 0.25, 0.1705], ["In", 0.75, 0.0, 0.1705], ["Ga", 0.5, 0.75, 0.1705], ["In", 0.75, 0.5, 0.1705], ["As", 0.1151, 0.125, 0.1279], ["As", 0.385, 0.375, 0.1279], ["As", 0.1151, 0.625, 0.1279], ["As", 0.385, 0.875, 0.1279], ["As", 0.6151, 0.125, 0.1279], ["As", 0.885, 0.375, 0.1279], ["As", 0.6151, 0.625, 0.1279], ["As", 0.885, 0.875, 0.1279], ["Ga", 0.997, 0.0002, 0.0848], ["In", 0.2464, 0.255, 0.0832], ["Ga", 0.9969, 0.5064, 0.0852], ["In", 0.2543, 0.7432, 0.0826], ["Ga", 0.4982, 0.0016, 0.0854], ["In", 0.752, 0.2464, 0.0862], ["Ga", 0.4959, 0.5002, 0.0848], ["In", 0.7498, 0.751, 0.084], ["As", 0.1028, 0.3805, 0.0419], ["As", 0.3897, 0.1316, 0.042], ["As", 0.1189, 0.8819, 0.044], ["As", 0.3704, 0.5992, 0.0387], ["As", 0.6241, 0.3806, 0.0461], ["As", 0.8671, 0.1085, 0.0421], ["As", 0.6089, 0.8749, 0.0431], ["As", 0.8909, 0.6326, 0.0403], ["Ga", 0.9704, 0.253, 0.0067], ["In", 0.2687, 0.9883, 0.0019], ["Ga", 0.0159, 0.7589, 0.9992], ["In", 0.2167, 0.4868, 0.9869], ["Ga", 0.529, 0.2442, 0.0038], ["In", 0.718, 0.0076, 0.9941], ["Ga", 0.4762, 0.753, 0.0068], ["In", 0.7716, 0.4847, 0.002], ["O", 0.2423, 0.763, 0.9153], ["Zn", 0.0256, 0.8001, 0.8608], ["Si", 0.6633, 0.0473, 0.8446], ["O", 0.8836, 0.6011, 0.5442], ["O", 0.0159, 0.5309, 0.7298], ["O", 0.8123, 0.615, 0.8557], ["O", 0.9846, 0.5567, 0.4775], ["O", 0.7839, 0.6702, 0.482], ["Zn", 0.0669, 0.8719, 0.6909], ["Si", 0.0282, 0.2451, 0.6507], ["Zn", 0.913, 0.4045, 0.7066], ["O", 0.6986, 0.5091, 0.9471], ["O", 0.947, 0.4111, 0.9006], ["O", 0.418, 0.1686, 0.9039], ["Zn", 0.1299, 0.7829, 0.5261], ["O", 0.1798, 0.9927, 0.7057], ["O", 0.3872, 0.8585, 0.6843], ["O", 0.6345, 0.4361, 0.6147], ["O", 0.2, 0.3917, 0.4791], ["Zn", 0.0947, 0.48, 0.5134], ["O", 0.7639, 0.3833, 0.6801], ["O", 0.8137, 0.514, 0.6119], ["O", 0.3618, 0.556, 0.4936], ["O", 0.5536, 0.9678, 0.8393], ["O", 0.2284, 0.8402, 0.8181], ["O", 0.0707, 0.1587, 0.9805], ["Si", 0.35, 0.0502, 0.9075], ["O", 0.4451, 0.8214, 0.6122], ["Si", 0.0268, 0.3143, 0.8798], ["Si", 0.6302, 0.074, 0.6346], ["O", 0.9676, 0.7622, 0.6156], ["Zn", 0.887, 0.8939, 0.6111], ["O", 0.237, 0.5574, 0.6905], ["Si", 0.1618, 0.6587, 0.9263], ["O", 0.8112, 0.933, 0.5637], ["O", 0.9403, 0.353, 0.7595], ["Si", 0.9481, 0.8162, 0.767], ["O", 0.5082, 0.3305, 0.821], ["Zn", 0.3157, 0.8623, 0.5804], ["O", 0.1517, 0.4401, 0.7812], ["O", 0.8301, 0.0677, 0.7192], ["Zn", 0.7773, 0.8079, 0.8504], ["Zn", 0.9687, 0.5501, 0.5864], ["O", 0.4342, 0.1492, 0.7842], ["Zn", 0.9301, 0.056, 0.8413], ["O", 0.6661, 0.7719, 0.8037], ["O", 0.9105, 0.1824, 0.6623], ["O", 0.783, 0.4125, 0.822], ["O", 0.5888, 0.8845, 0.5416], ["Si", 0.8521, 0.8278, 0.9354], ["O", 0.247, 0.0792, 0.942], ["O", 0.8283, 0.6902, 0.9382], ["Si", 0.213, 0.3906, 0.8197], ["O", 0.6243, 0.6975, 0.7341], ["Zn", 0.9227, 0.929, 0.5176], ["Zn", 0.9137, 0.5891, 0.9001], ["Si", 0.1533, 0.1256, 0.7133], ["Si", 0.1012, 0.7364, 0.6183], ["O", 0.6882, 0.4558, 0.5393], ["O", 0.0691, 0.9652, 0.848], ["O", 0.8671, 0.344, 0.98], ["O", 0.8781, 0.1338, 0.7908], ["O", 0.4418, 0.4111, 0.8916], ["O", 0.2262, 0.0524, 0.798], ["O", 0.7515, 0.0262, 0.6495], ["O", 0.409, 0.401, 0.6352], ["Si", 0.2829, 0.4906, 0.4615], ["O", 0.4653, 0.6265, 0.6871], ["Zn", 0.6613, 0.6727, 0.9326], ["O", 0.9756, 0.7738, 0.5043], ["O", 0.2263, 0.5357, 0.9305], ["O", 0.8222, 0.7921, 0.748], ["O", 0.096, 0.0708, 0.4507], ["O", 0.5532, 0.5256, 0.8426], ["Zn", 0.8105, 0.3594, 0.9275], ["Si", 0.7275, 0.4773, 0.6482], ["O", 0.3559, 0.8433, 0.9914], ["Zn", 0.3087, 0.1447, 0.5471], ["Si", 0.3407, 0.3913, 0.5939], ["O", 0.1239, 0.3813, 0.8546], ["Zn", 0.3831, 0.7945, 0.9361], ["O", 0.3944, 0.895, 0.7689], ["O", 0.1623, 0.7723, 0.6591], ["O", 0.2719, 0.7175, 0.7523], ["O", 0.3841, 0.7235, 0.5443], ["Si", 0.7231, 0.7135, 0.7659], ["Zn", 0.655, 0.2681, 0.7016], ["O", 0.1874, 0.2463, 0.5461], ["Zn", 0.5953, 0.9163, 0.905], ["O", 0.3243, 0.4673, 0.8288], ["O", 0.0964, 0.227, 0.9079], ["O", 0.5989, 0.2681, 0.7508], ["O", 0.6174, 0.1433, 0.9752], ["O", 0.9473, 0.7735, 0.8109], ["Zn", 0.3198, 0.9444, 0.7252], ["Si", 0.2003, 0.9677, 0.8346], ["O", 0.6629, 0.0701, 0.8911], ["O", 0.609, 0.5755, 0.4472], ["Si", 0.3256, 0.7861, 0.7891], ["O", 0.2074, 0.3756, 0.6073], ["O", 0.671, 0.317, 0.903], ["Zn", 0.4411, 0.9271, 0.5114], ["O", 0.1662, 0.8021, 0.5825], ["O", 0.3749, 0.426, 0.4346], ["O", 0.0346, 0.1431, 0.7354], ["O", 0.6448, 0.1623, 0.8174], ["O", 0.4357, 0.9512, 0.9215], ["Si", 0.0189, 0.4617, 0.7703], ["O", 0.4362, 0.9016, 0.4572], ["O", 0.1064, 0.6609, 0.9715], ["O", 0.6846, 0.5866, 0.6715], ["O", 0.2604, 0.1764, 0.7378], ["Zn", 0.5343, 0.7482, 0.5702], ["O", 0.0163, 0.3779, 0.6632], ["O", 0.4076, 0.2814, 0.5759], ["Zn", 0.1354, 0.4893, 0.6544], ["Si", 0.1594, 0.1949, 0.9479], ["Si", 0.5928, 0.6747, 0.6896], ["O", 0.734, 0.8995, 0.946], ["Zn", 0.6608, 0.3912, 0.8551], ["Si", 0.7511, 0.0828, 0.4738], ["O", 0.102, 0.597, 0.6146], ["O", 0.7813, 0.9807, 0.8357], ["O", 0.139, 0.1915, 0.6723], ["O", 0.9435, 0.8616, 0.9685], ["O", 0.5198, 0.716, 0.9569], ["O", 0.265, 0.1061, 0.4896], ["O", 0.9492, 0.2292, 0.8541], ["Si", 0.1601, 0.0122, 0.4891], ["Zn", 0.5338, 0.3005, 0.6124], ["O", 0.2356, 0.3032, 0.9604], ["O", 0.4257, 0.7304, 0.8142], ["O", 0.361, 0.9942, 0.5525], ["Zn", 0.3063, 0.7156, 0.6906], ["O", 0.5993, 0.794, 0.666], ["Si", 0.1147, 0.3123, 0.5766], ["O", 0.6467, 0.0746, 0.4415], ["O", 0.0583, 0.6653, 0.8941], ["O", 0.04, 0.2313, 0.6048], ["Zn", 0.3791, 0.4995, 0.6746], ["Si", 0.4487, 0.437, 0.8459], ["O", 0.1829, 0.6199, 0.5301], ["Si", 0.5478, 0.2267, 0.7917], ["Si", 0.8325, 0.5418, 0.8172], ["Si", 0.7001, 0.5228, 0.579], ["O", 0.2817, 0.0117, 0.8692], ["O", 0.0356, 0.4119, 0.5592], ["O", 0.2081, 0.8784, 0.4836], ["Zn", 0.5665, 0.4273, 0.933], ["O", 0.8571, 0.9905, 0.4662], ["O", 0.9671, 0.5257, 0.8076], ["O", 0.6351, 0.0629, 0.588], ["O", 0.6128, 0.2047, 0.6497], ["O", 0.0714, 0.9946, 0.524], ["O", 0.3495, 0.5068, 0.5683], ["Zn", 0.87, 0.2843, 0.807], ["O", 0.6349, 0.7663, 0.8847], ["O", 0.6989, 0.0593, 0.516], ["Si", 0.9082, 0.6528, 0.5027], ["O", 0.9709, 0.9521, 0.7645], ["O", 0.9514, 0.9584, 0.6617], ["O", 0.7936, 0.2119, 0.4698], ["O", 0.2601, 0.2661, 0.8095], ["Si", 0.3192, 0.6046, 0.5358], ["O", 0.0403, 0.7721, 0.7351], ["Si", 0.6821, 0.979, 0.5533], ["Si", 0.4884, 0.8678, 0.6532], ["Si", 0.2974, 0.1609, 0.7834], ["Zn", 0.5537, 0.6866, 0.8457], ["Zn", 0.6749, 0.5442, 0.4959], ["Zn", 0.3598, 0.3136, 0.9258], ["Zn", 0.583, 0.1807, 0.9202], ["Si", 0.8647, 0.0574, 0.6741], ["O", 0.772, 0.5908, 0.7783], ["Zn", 0.1385, 0.6387, 0.7337], ["O", 0.6474, 0.6451, 0.5811], ["O", 0.8904, 0.8526, 0.8911], ["O", 0.4749, 0.3379, 0.9663], ["O", 0.5277, 0.0004, 0.6522], ["Si", 0.9265, 0.0755, 0.7536], ["O", 0.197, 0.5848, 0.441], ["Zn", 0.5316, 0.8706, 0.7983]]}, "definitions": "The barrier for holes is the channel's valence edge less the insulator's, and that for electrons is the insulator's conduction edge less the channel's. By our own rule, the glass's valence edge passes over one filled level for every 20 anions, which in oxides usually puts it 0.2 to 0.7 eV under the highest, and with nitrogen can put it further. Its conduction edge passes over up to as many empty levels that are spread over fewer than ten atoms.", "run_times": ["r²SCAN and HSE06 on the channel's crystal in our DFT code (8 atoms): 279 s on 16 vCPUs (AMD EPYC).", "melt, quench and vibrations of the glass with PET-MAD, 6 runs (125 atoms): 3,108 to 3,259 s each on 4 vCPUs (AMD EPYC).", "r²SCAN relaxation of the glass in our DFT code, 6 runs (125 atoms): 172 to 608 s each on 16 vCPUs (AMD EPYC, Intel Xeon).", "levels of the glass in our DFT code, once with HSE06 and twice with dielectric-dependent PBE0, 6 runs (125 atoms): 510 to 662 s each on 16 vCPUs (AMD EPYC, Intel Xeon).", "melt and quench of the insulator on the channel with PET-MAD, 10 runs (270 atoms): 657 to 1,672 s each on 16 vCPUs (AMD EPYC, Intel Xeon).", "r²SCAN relaxation of the stack in our DFT code, 10 runs (270 atoms): 278 to 545 s each on 16 vCPUs (AMD EPYC, Intel Xeon)."]}